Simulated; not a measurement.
{"formula": "Na2CaP2S6·8H2O", "space_group": "C2/c", "property": "band gap", "method": {"name": "HSE06, without phonons or spin–orbit coupling, but for the values that name the coupling", "program": "dft", "known_error": "In our tests on crystals other than halides to which it gave 4 to 6 eV, HSE06 missed 14 measured band gaps by 0.4 eV on average, nearly always too narrow, and 28 edges of absorption by as much, either way."}, "notes": ["Coordinates of k are in the reciprocal axes of the conventional cell."], "values": {"band_gap_eV": 4.48, "gap_type": "direct", "valence_top_at": "zone-boundary point k = (1, 0, 0)", "conduction_bottom_at": "zone-boundary point k = (1, 0, 0)", "least_direct_gap_eV": 4.48, "band_gap_with_spin_orbit_eV": 4.48}, "structure": {"cell": {"a": 14.459, "b": 9.22, "c": 14.057, "beta": 115.59}, "sites": [["Na", "4c", 0.25, 0.25, 0], ["Na", "4e", 0, 0.1712, 0.25], ["Ca", "4e", 0, 0.7468, 0.25], ["H", "8f", 0.0384, 0.3098, 0.9726], ["H", "8f", 0.0535, 0.0218, 0.9197], ["H", "8f", 0.065, 0.0359, 0.6279], ["H", "8f", 0.0838, 0.4404, 0.9403], ["H", "8f", 0.145, 0.5026, 0.7994], ["H", "8f", 0.1375, 0.4378, 0.6971], ["H", "8f", 0.199, 0.0685, 0.8273], ["H", "8f", 0.2173, 0.215, 0.7826], ["P", "8f", 0.1999, 0.2368, 0.5426], ["O", "8f", 0.0074, 0.0422, 0.6469], ["O", "8f", 0.0818, 0.3335, 0.937], ["O", "8f", 0.0952, 0.4597, 0.7338], ["O", "8f", 0.1831, 0.1727, 0.8232], ["S", "8f", 0.0642, 0.326, 0.4471], ["S", "8f", 0.1885, 0.0209, 0.5653], ["S", "8f", 0.2222, 0.1633, 0.316]], "relaxed_in": "r²SCAN+rVV10", "starting_structure": "a measured one from the Crystallography Open Database"}, "ground_state": {"method": "r²SCAN+rVV10", "program": "dft", "energy_above_hull_meV_per_atom": 12, "band_gap_eV": 3.69, "magnetic_order": "none"}, "notes_on_the_results": {"notes": ["Spin–orbit coupling doesn't change the gap in r²SCAN on this structure, and so is taken not to change HSE06's."]}, "run_times": {"this_property": ["HSE06 single point with band energies (70 atoms, 9 k-points, bands at 7 k-points): 37 s on 32 vCPUs (AMD EPYC).", "r²SCAN single point, 2 runs (70 atoms): 6 s (15 k-points) and 23 s (63 k-points) on 16 vCPUs (AMD EPYC).", "r²SCAN single point with band energies, 3 runs (70 atoms, 15 k-points): from 25 s (bands at 30 k-points) to 36 s (bands at 59 k-points) on 16 vCPUs (AMD EPYC), summing to 88 s.", "r²SCAN+SOC single point with band energies (70 atoms, 15 k-points, with a search for the band edges over many further k-points): 39 s on 16 vCPUs (AMD EPYC).", "Together these used 61 vCPU-minutes.", "Of these, the runs added for a study of the band edges with spin–orbit coupling (methods run: r²SCAN, r²SCAN+SOC) used 42 vCPU-minutes.", "A calculation may also rest on runs that weren't added for it."]}}